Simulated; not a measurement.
{"formula": "La2FeAlO6", "space_group": "R-3", "property": "electronic permittivity and Born charges", "method": {"name": "HSE06 perturbation theory, with the ions held, on the structure from r²SCAN+U (U = 2.5 eV on Fe), in its magnetic order and averaged over that order's domains", "program": "dft", "known_error": "In our tests of HSE06 on 15 magnetic insulators, beside four in which it gave no value or didn't finish, the electronic permittivity was typically 6% from the measured one, and no crystal's mean error was much over 10%, except in two compounds of Eu, whose values were 20 and 51% too high."}, "notes": ["The indices and the reflectance, at normal incidence, hold well below the gap and above the vibrations, and the polarisability is by Clausius and Mossotti's relation. A single permittivity is a mean over directions, and the single index and the reflectance follow from the mean electronic permittivity. The principal indices are listed lowest first, and the birefringence is their spread.", "Tensors have x along a and y in the plane of a and b, and a Born tensor is that of the atom at its site's listed position, with a row for each direction of the field.", "The structure's stability wasn't tested in HSE06.", "The remaining notes are on the crystal's structure and ground state.", "In our tests on oxides, the gap in r²SCAN with a U missed measured ones by 0.5 eV on average, and was about as often too wide as too narrow.", "r²SCAN+U can choose the wrong magnetic order, or give one to a crystal that really has none."], "structure": {"cell": {"a": 5.491, "c": 13.294}, "sites": [["La", "6c", 0, 0, 0.2504], ["Fe", "3a", 0, 0, 0], ["Al", "3b", 0, 0, 0.5], ["O", "18f", 0.01, 0.4496, 0.2481]], "relaxed_in": "r²SCAN+U (U = 2.5 eV on Fe)", "starting_structure": "a calculated one, made by putting other elements into a structure from the Materials Project or the Crystallography Open Database and relaxing it with the learned potential PET-OMat"}, "values": {"electronic_permittivity": 4.62, "refractive_index": 2.15, "principal_refractive_indices": [2.122, 2.164, 2.164], "birefringence": 0.041, "reflectance_below_the_gap": 0.133, "electronic_polarisability_Å3_per_formula_unit": 15.1, "electronic_permittivity_tensor": [[4.68, 0, 0], [0, 4.68, 0], [0, 0, 4.5]], "born_charges_e": [{"site": "La", "mean": 4.27, "tensor": [[4.39, -0.11, 0], [0.11, 4.39, 0], [0, 0, 4.02]]}, {"site": "Fe", "mean": 3.63, "tensor": [[3.71, 0.2, 0], [-0.2, 3.71, 0], [0, 0, 3.47]]}, {"site": "Al", "mean": 3.44, "tensor": [[3.46, 0.03, 0], [-0.03, 3.46, 0], [0, 0, 3.39]]}, {"site": "O", "mean": -2.6, "tensor": [[-2.78, -0.04, 0.27], [-0.04, -2.54, 0.11], [0.29, 0.08, -2.48]]}]}, "ground_state": {"method": "r²SCAN+U", "program": "dft", "energy_above_hull_meV_per_atom": 21, "magnetic_order": "antiferromagnetic"}, "run_times": {"this_property": ["HSE06 single point (20 atoms, 24 k-points, spin-polarised): 27 s on 16 vCPUs (Intel Xeon).", "HSE06 DFPT permittivity and Born charges with their ground state (20 atoms, 24 k-points, further k-points of its own for the field's response, spin-polarised): 6.2 min on 32 vCPUs (Intel Xeon).", "Together these used 3.4 vCPU-hours."]}}